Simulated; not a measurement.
{"formula": "Ba2ScTaO6", "space_group": "Fm-3m", "property": "point defect", "of": {"defect": "Ti on Ta's site"}, "method": {"name": "r²SCAN supercell at one k-point, searched from several starting structures in PBEsol, corrected for its size, and set against HSE06's band edges", "program": "VASP 6.6.1, with our DFT code for the band edges and the permittivity, and pydefect 0.10.1 for the correction", "known_error": "Twenty-four acceptors' levels were 0.26 eV from measured ones on average, and mostly too deep, and localised holes were up to 0.8 eV too deep; formation energies were 0.5 eV off for Schottky and Frenkel pairs, nearly all in halides, and a like calculation of neutral oxygen vacancies was 0.8 eV off."}, "notes": ["The remaining notes are on the crystal's structure and ground state.", "In a wide-gap oxide of Ti, V, Nb, Ta, Mo or W, the gap in r²SCAN is typically 0 to 15% below the measured edge of absorption, by our tests."], "caution": "Some of these results are doubtful; see the notes after them.", "structure": {"cell": {"a": 8.237}, "sites": [["Ba", "8c", 0.25, 0.25, 0.25], ["Sc", "4a", 0, 0, 0], ["Ta", "4b", 0.5, 0.5, 0.5], ["O", "24e", 0.2574, 0, 0]], "relaxed_in": "r²SCAN", "starting_structure": "a calculated one from the Materials Project"}, "values": {"host_band_gap_eV": 4.66, "stable_charges": [1, 0, -1, -2], "transition_levels": [{"charges": "+1/0", "above_valence_band_eV": null, "below_conduction_band_eV": null}, {"charges": "0/-1", "above_valence_band_eV": 0.77, "below_conduction_band_eV": 3.89, "kind": "hole localised at the defect"}, {"charges": "-1/-2", "above_valence_band_eV": 4.55, "below_conduction_band_eV": 0.11}], "formation_energy_with_fermi_level_at_valence_band_top_eV": {"+1": 0.38, "0": 0.87, "-1": 1.64, "-2": 6.2}, "formation_energy_with_fermi_level_in_mid_gap_eV": -0.69, "growth_for_these_energies": {"favours_the_defect": "most", "chemical_potentials_from_elements_at_0_K_eV": {"Ti": -9.29, "Ta": -10.98}, "in_equilibrium_with": ["O₂ gas at 1000 K and 1 bar", "solid Ba₃Sc₄O₉ (structure by analogy)", "solid Ba₂TiO₄ from the Materials Project", "solid Ba₆Sc₂Ti₄O₁₇ (structure by analogy)"]}, "unpaired_electrons": {"+1": 0, "0": 1, "-1": 0, "-2": 1}, "capture_of_a_carrier": {"charge_before": 0, "captures": "electron", "zero_phonon_line_eV": 3.89, "relaxation_energy_eV": 0.89, "mean_phonon_energy_meV": 57, "huang_rhys_factor": 15.6, "classical_barrier_to_nonradiative_capture_eV": 2.53, "emission_peak_if_radiative_eV": 3.0, "emission_width_at_300_K_eV": 0.59}}, "ground_state": {"method": "r²SCAN", "program": "our DFT code", "energy_above_hull_meV_per_atom": 0, "magnetic_order": "none"}, "notes_on_the_results": {"notes": ["Charges from +3 to −2 were calculated, in a supercell of 60 atoms whose images lie 10.1 Å apart. There, at one mean-value k-point, away from Γ, VASP relaxed 18 defect structures with PBEsol, and then, with r²SCAN, the best at each charge that the defect held. A relaxation stops, often at its first step in the second functional, once it is predicted to gain under 4 meV more in the first or 8 meV in the second, and that gain is counted. One that runs out of steps may have up to 50 meV left. The size correction (after Kumagai and Oba) uses a static permittivity of 38.", "Aligned by the mean electrostatic potential, HSE06's valence-band top lies 0.72 eV below r²SCAN's, and its conduction-band bottom 0.35 eV above r²SCAN's, whose gap is 3.59 eV with the supercell's settings. These values leave out spin–orbit coupling, which narrows the ground state's gap by 0.07 eV. Unless it is said below, a deep level stays put while those edges move, so its depth changes by that edge's shift.", "The level (+1/0) isn't settled, since if the localised hole comes out too deep, it comes out too near the valence band. The crossing (+1/−1) doesn't depend on that, and lies 0.63 eV above the valence-band top. At the level (0/−1) the hole is localised on a single O (one with 4 Ba, 1 Sc and 1 Ti neighbours). Its energy is taken from the orbital that it empties, in the distorted cell with that orbital filled, since r²SCAN would spread it out, and moves with the valence-band top from r²SCAN to HSE06.", "At a charge of −1, it has 6 O at 2.00 Å, where Ta had 6 O at 2.00 Å. At a charge of −2, with one unpaired electron and 57% of the atoms' spin on one Ti, it has 6 O at 2.02 to 2.05 Å, where Ta had 6 O at 2.00 Å. At a charge of +1, it has 6 O at 1.84 to 2.05 Å, where Ta had 6 O at 2.00 Å, and lies 0.3 Å off the site, and 2 O atoms have moved 0.6 to 0.7 Å off their sites, and two O have formed a bond of 1.52 Å. At a charge of 0 the defect has the localised hole. 63% of its orbital is on one O, with 18% in all on two more O nearby. The first O's bond to Ti, of 2.00 Å, lengthens by 0.13 Å, its bond to Sc, of 2.10 Å, lengthens by 0.09 Å, and its 4 bonds to Ba, of 2.86 Å, lengthen by between 0.03 and 0.05 Å.", "At a charge of 0 the defect can capture an electron from the conduction-band bottom, which frees 3.89 eV. The atoms then move, by 2.0 amu^½ Å in mass-weighted distance, and give 0.89 eV to phonons, so the emission peaks at 3.00 eV. Of that relaxation, 0.38 eV is the correction for the cell's size, mostly for the ions' polarisation beyond it. The motion and its forces are only those within the cell. By the forces that set off that motion, the phonons' mean energy is 57 meV, and so the Huang–Rhys factor is 16. That makes the band 0.53 eV wide at half its height in the cold, and 0.59 eV at 300 K. The two states' parabolas cross 2.5 eV up, which is the classical barrier to capture without light. Any error in HSE06's gap passes into these energies. Stiff modes rule the phonons' mean energy, so the Huang–Rhys factor is a lower bound. This isn't the light of a transition within Ti's own d or f shells, which wasn't calculated. In our tests in GaN, this method's emission peaks were 0.15 to 0.9 eV too low.", "Where Ti has a partly filled d or f shell, its levels are less sure, since r²SCAN misplaces such a shell. That near the conduction-band bottom, and at so high a charge, (−1/−2) may not lie in the gap at all, given the error of the correction for the cell's size.", "By this method a hole also traps itself in the perfect crystal, by 0.33 eV, so no more than the rest of its depth binds it to the defect.", "These numbers aren't settled, and are only for information. Counted from the valence-band top, the runs put the level (+1/0) at 0.49 eV.", "O₂ is taken as no richer than at 1000 K and 1 bar, and all else is at 0 K. With the Fermi level less than 3.02 eV below the conduction-band bottom its energy is below zero, so it would form until it had pushed the Fermi level back.", "The level (−1/−2) lies inside r²SCAN's own conduction band, and would leave the gap if it moved with that edge to HSE06's. The charge 0 is stable by only 0.14 eV, which is within this method's error, so it may not be stable at all. This Ti has no valence electron left to give once the defect's charge is −1, so at +1 the further holes are on the host's atoms. Only the nearest neighbours are listed, so longer bonds may be left out. In such a compound of Ta, HSE06's gap may be too wide as well as too narrow, and the levels' depths err with it. The edges' error also passes into the formation energies of charged states, and of those with a shallow or localised carrier."]}, "run_times": {"this_property": ["Our DFT code, HSE06 single point (10 atoms, 4×4×4 k-mesh): 11 s on 16 vCPUs (AMD EPYC).", "Our DFT code, r²SCAN single point with band energies (10 atoms, 5×5×5 k-mesh, bands at 4 k-points): 7 s on 4 vCPUs (AMD EPYC).", "Our DFT code, r²SCAN DFPT Γ-point phonons, permittivity and Born charges with their ground state (10 atoms, 4×4×4 k-mesh, further k-points of its own for the field's response): 33 s on 4 vCPUs (AMD EPYC).", "pydefect, finite-size charge corrections, 25 runs: 2 to 5 s each on 4 vCPUs (Intel Xeon), summing to 71 s.", "Its runs, timed or not, include those on the perfect crystal, and any on an element, but not those behind its hull of competing phases."]}}